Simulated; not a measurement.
{"formula": "FrRu(SO4)2", "space_group": "C2/m", "property": "electric field gradients and quadrupole couplings", "method": {"name": "r²SCAN", "program": "dft", "known_error": "In our tests on 74 crystals, none a known magnet or with a U, 83 quadrupole couplings lay typically 10% from the measured ones, but small ones can be far off, and in four salts with nearly degenerate d orbitals Fe's Mössbauer splittings were mostly 1.6 to 3 times too large."}, "notes": ["The gradients are for atoms at rest. Vzz is the tensor's principal value of largest size. A coupling is the size of eQVzz/h, for the isotope's tabulated quadrupole moment Q (Stone, IAEA, INDC(NDS)-0833, 2021). A site's number counts its element's sites in the structure's order.", "We haven't compared a gradient at Fr with measurement, so the known error doesn't cover it.", "The gradients are those of the magnetic state, whose order, uneven filling of the orbitals or slight distortion can give a site a gradient or an asymmetry that the structure's symmetry forbids. Where it makes a site's atoms differ, the largest is given. An NQR line leaves out the hyperfine field of that order, which would split it.", "The values leave out spin–orbit coupling.", "The remaining notes are on the crystal's structure and ground state.", "Nearly all the compounds of Fr from which the hull is built are copies of like elements' compounds, so a missing competing phase is likelier than usual.", "The magnetic orders were compared without spin–orbit coupling, which is strong on Ru, and can change which is lowest.", "r²SCAN can choose the wrong magnetic order, or give one to a crystal that really has none."], "caution": "The crystal's structure or ground state is in some doubt; see the notes after the results.", "values": {"sites": {"Fr": {"Vzz_1e21_V_per_m2": -18.6, "asymmetry": 0.62}, "Ru": {"Vzz_1e21_V_per_m2": -16.7, "asymmetry": 0.62, "isotope": "101Ru", "quadrupole_coupling_size_MHz": 186, "highest_NQR_line_MHz": 52.5}, "S": {"Vzz_1e21_V_per_m2": -2.39, "asymmetry": 0.11, "isotope": "33S", "quadrupole_coupling_size_MHz": 4.01, "highest_NQR_line_MHz": 2.01}, "O1": {"Vzz_1e21_V_per_m2": 15.1, "asymmetry": 0.35, "Vzz_axis": "towards a neighbouring S", "isotope": "17O", "quadrupole_coupling_size_MHz": 9.32, "highest_NQR_line_MHz": 2.73}, "O2": {"Vzz_1e21_V_per_m2": 12.8, "asymmetry": 0.07, "Vzz_axis": "towards a neighbouring S", "isotope": "17O", "quadrupole_coupling_size_MHz": 7.91, "highest_NQR_line_MHz": 2.37}, "O3": {"Vzz_1e21_V_per_m2": 14.6, "asymmetry": 0.29, "Vzz_axis": "towards a neighbouring S", "isotope": "17O", "quadrupole_coupling_size_MHz": 9.05, "highest_NQR_line_MHz": 2.67}}}, "structure": {"cell": {"a": 8.191, "b": 5.226, "c": 8.845, "beta": 96.39}, "sites": [["Fr", "2a", 0, 0, 0], ["Ru", "2c", 0, 0, 0.5], ["S", "4i", 0.3802, 0, 0.6738], ["O", "4i", 0.2535, 0, 0.5427], ["O", "4i", 0.3208, 0, 0.8221], ["O", "8j", 0.0098, 0.2699, 0.3359]], "relaxed_in": "r²SCAN", "starting_structure": "a guess, made by putting other elements into another crystal's structure, with its cell estimated from like compounds, by learned potentials and a fit to DFT's volumes"}, "ground_state": {"method": "r²SCAN", "program": "dft", "energy_above_hull_meV_per_atom": 0, "magnetic_order": "antiferromagnetic"}, "notes_on_the_results": {"notes": ["By Löwdin's projections, O1's p orbital along the axis of Vzz holds 1.43 electrons, and the two across it 1.78 each on average; O2's p orbital along the axis of Vzz holds 1.46 electrons, and the two across it 1.78 each on average; O3's p orbital along the axis of Vzz holds 1.42 electrons, and the two across it 1.78 each on average. These counts move charge from anions to cations, so they compare only between sites with like neighbours, and to about 0.03 electron. In our tests such counts followed large changes of a gradient, but not always those of about 10%.", "The remaining notes are on the crystal's structure and ground state.", "Without a U, the gap in r²SCAN of a compound with moments on an open d shell can be several times too narrow."]}, "run_times": {"this_property": ["r²SCAN single point with electric field gradients (24 atoms, 128 k-points, spin-polarised): 3.3 min on 16 vCPUs (Intel Xeon).", "r²SCAN single point (24 atoms, 128 k-points, spin-polarised): 93 s on 16 vCPUs (AMD EPYC).", "Together these used 78 vCPU-minutes."]}}